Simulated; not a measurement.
{"step": "HBr* → Br* + H*", "face": "ZrSi₂(021)", "about": "Part of a network of reactions for the thermal atomic layer deposition of ZrSi2 on itself. The slab was cut from the crystal at rev-vdW-DF2's lattice (a = 3.698, b = 14.789, c = 3.674 Å), and is 8.9 Å thick, with its lowest 56% of atoms held and Si outermost. In rev-vdW-DF2 it had the lowest surface energy, by only 2.8%, of 36 endings of 9 low-index faces that aren't polar, each in its smallest cell, at chemical potentials midway between those of the film's equilibria with its two neighbouring solids. In rev-vdW-DF2's tests of this slab with Cl, CO and an adatom, a finer k-mesh than the energies' moved an energy of adsorption by up to 0.02 eV (1.3%), a wider cell (where the site was the same) by 0.03 eV (2.3%), and more held layers by 0.10 eV (7.1%), where the percentages are of those energies' mean size. By rev-vdW-DF2's static energies this ending would take up more Si even at the film's Si-poor limit, so a lone fragment here binds to a face that would probably be partly covered.", "method": "Plane-wave PAW DFT in our DFT code. rev-vdW-DF2 made the structures and vibrations, from starts that learned potentials proposed, and r²SCAN+rVV10, optB88-vdW and RPBE are single points on those structures. optB88-vdW is close kin to rev-vdW-DF2, so their agreement shows little, and RPBE has no dispersion, so it binds large fragments too weakly. A star marks what is adsorbed. Each fragment is alone in its cell on a clean face, where a film that grows is crowded and rough. Energies are electronic, with no zero-point energy unless they say so. The slab is Zr18Si36, with its lowest 30 atoms held, in a cell of 0.92 nm² by 27.5 Å, with a dipole correction. Its k-mesh is 2×2 shifted for structures and 3×3 for energies, which are extrapolated from a Gaussian smearing of 0.2 eV. Each energy had a search for lower electronic states. rev-vdW-DF2's also tested for a magnet, and the other methods have spin only where it found one. Wavenumbers are with the slab held still, so by the reduced mass the stretch of a bond to one of its atoms is too low, by up to about half where that atom is much the lighter. Reactants and products are each at their lowest found, and apart, from runs that aren't among those timed here. Free molecules and solids were relaxed in rev-vdW-DF2 too, in cells and meshes of their own, and each method has one cutoff for them and the slab. Atoms count as bonded within 1.22 times the sum of their covalent radii plus 0.1 Å, and hollows of different stacking aren't told apart.", "search": "The learned potential PET-MAD began 18 scans and 40 guesses with the bonds half made, and refined the lowest, which it also tried at 24 other places. Another learned potential climbed from 32 copies of the lowest tops. DFT tried 4 of the lowest paths, and a lower one may exist. Moves between sites and conformers are taken to be faster than the step. One calculator jumped between all these structures, which is the likely cause of any warning on its trajectory's energy.", "known_errors": ["Against 15 barriers of small molecules on Ru, Rh, Ir and NiAl, derived from measurements (three are those of functionals that match molecular beams, one of them RPBE), the mean absolute error was 0.41 eV (46% of the mean size) in rev-vdW-DF2, 0.50 (55%) in r²SCAN+rVV10, 0.35 (39%) in optB88-vdW and 0.16 (18%) in RPBE. On average rev-vdW-DF2 put the 7 from the gas 0.56 eV (77%) too low, the 5 splittings on the surface 0.29 eV (31%) too low and the 3 recombinations 0.28 eV (22%) too high. In rev-vdW-DF2, 29 differences between them of over 0.2 eV (0.87 on average) were 58% off, and 86% had the right sign. So rev-vdW-DF2 missed our pass mark (0.2 eV and 25%, with differences under 50% off and 85% right in sign). RPBE met it. Trends between faces are barely tested. No measured case had a halogen, a precursor or a large ligand, or was on Mo or a silicide.", "A random 162 steps were searched again on PET-MAD alone, about three times as hard and from another seed. In rev-vdW-DF2 its top was over 0.1 eV lower (about 14% of a typical barrier) in 24, and that much higher in 11. Only 10 of the lower ones were converged saddles that lead to the products, and those were at most 0.5 eV lower.", "As a test of the program alone, VASP made r²SCAN+rVV10 single points on the same structures for 1099 steps of smaller fragments without spin. Its barriers differed from our DFT code's by a mean 0.004 eV (0.6% of their mean size), and by at most 0.03."], "outcome": "The top is a saddle that was converged on DFT's forces, with a negative curvature along its mode. DFT relaxations from its two sides gave the structures before and after it. Those could stop at 0.05 eV/Å, so either may be a shelf and no true minimum. The saddle's mode hardly changes the reacting Br–H distance, so it's mainly another motion, such as a turn, a slide or an approach to the slab.", "top_above_the_reactants_eV": {"rev-vdW-DF2": 0.11, "r²SCAN+rVV10": 0.11, "optB88-vdW": 0.12, "RPBE": 0.09, "range": "0.03 eV, 28% of their mean size (0.01 eV without RPBE)"}, "top_above_the_free_molecule_eV": {"rev-vdW-DF2": -0.21, "r²SCAN+rVV10": -0.21, "optB88-vdW": -0.23, "RPBE": 0.22, "range": "0.45 eV, 207% of their mean size (0.02 eV without RPBE)", "signs": "differ, but only by RPBE's"}, "reaction_energy_eV": {"rev-vdW-DF2": -2.02, "r²SCAN+rVV10": -2.25, "optB88-vdW": -2.01, "RPBE": -1.89, "range": "0.36 eV, 18% of their mean size (0.24 eV without RPBE)", "signs": "agree"}, "rates": {"about": "By transition-state theory, at kT/h over the highest in free energy of the top and the two sides, with no tunnelling, diffusion or count of equivalent paths. Where two fragments meet, a constant is per site, and is to be multiplied by both coverages. The adsorbate's atoms vibrate harmonically on a rigid slab, with imaginary modes and those under 50 cm⁻¹ raised to that, which understates the entropy of what is loosely bound.", "°C": [200, 300, 400], "forward": {"rev-vdW-DF2_zero_point_change_to_the_top_eV": -0.04, "rev-vdW-DF2_prefactor_over_the_top_at_300_°C_per_s": "1.2e+13", "log10_rate_constant_per_s": {"rev-vdW-DF2": [12.2, 12.4, 12.6], "r²SCAN+rVV10": [12.3, 12.5, 12.6], "optB88-vdW": [12.2, 12.4, 12.5], "RPBE": [12.5, 12.6, 12.7], "range": [0.3, 0.2, 0.2], "range_without_RPBE": [0.1, 0.1, 0.1]}}, "backward": {"rev-vdW-DF2_zero_point_change_to_the_top_eV": -0.05, "rev-vdW-DF2_prefactor_over_the_top_at_300_°C_per_s": "6.6e+13", "log10_rate_constant_per_s": {"rev-vdW-DF2": [-8.5, -4.6, -1.8], "r²SCAN+rVV10": [-10.8, -6.5, -3.4], "optB88-vdW": [-8.4, -4.5, -1.7], "RPBE": [-6.9, -3.2, -0.6], "range": [3.9, 3.3, 2.8], "range_without_RPBE": [2.4, 2.0, 1.7]}}, "from_the_gas": {"about": "Of an ideal gas that is trapped at every collision, and then either leaves or takes this step, on 15 sites a nm².", "collisions_per_site_and_s_at_10_Pa": [9000.0, 8200.0, 7500.0], "log10_chance_per_collision": {"rev-vdW-DF2": [-0.1, -0.2, -0.3], "r²SCAN+rVV10": [-0.1, -0.2, -0.3], "optB88-vdW": [-0.1, -0.2, -0.2], "RPBE": [-4.0, -3.5, -3.1], "range": [3.9, 3.3, 2.9], "range_without_RPBE": [0.0, 0.0, 0.1]}}}, "in_rev-vdW-DF2": {"apart": {"HBr*": "Br to 1 Zr", "Br*": "Br to 1 Si and 1 Zr", "H*": "H to 1 Si and 1 Zr"}, "along_the_path": {"before": {"eV_against_the_top_on_the_structures_mesh": -0.11, "parting_Br1–H2_Å": 1.48, "bonded": "Br to 1 Zr"}, "top": {"eV_against_the_top_on_the_structures_mesh": 0.0, "parting_Br1–H2_Å": 1.47, "bonded": "Br to 1 Zr"}, "after": {"eV_against_the_top_on_the_structures_mesh": -1.61, "parting_Br1–H2_Å": 2.98, "bonded": "Br to 1 Si and 1 Zr; H to 1 Si and 1 Zr"}}, "at_the_top": {"bonds_to_the_slab_Å": {"Br1–Zr(s)": [3.1]}, "own_bonds_Å": {"Br1–H2": 1.47}, "bader_charge_e": -0.06, "bader_charges_e": {"Br1": -0.19, "H2": 0.14}, "work_function_eV": {"clean": 4.95, "with_it": 4.7}, "d_band_centre_of_the_bonded_atoms_when_clean_eV": 1.3, "largest_move_of_a_slab_atom_Å": 0.15, "wavenumbers_cm-1": "330i 30 54 62 247 2039", "structure_Å": "Br1 0.00 0.00 2.09; H2 -0.49 1.39 1.97; Zr(s) -0.50 0.08 -0.97"}}, "notes": ["In RPBE the reactant lies above the free molecule at this structure, so that method's rates here mean little.", "No barrier was sought between the gas and its adsorbed state."], "run_times": ["a search for a fragment's poses with the learned potential PET-MAD (56 atoms): 97 s on 16 vCPUs (AMD EPYC).", "a search for a step's saddles with the learned potential PET-MAD (56 atoms): 493 s on 16 vCPUs (AMD EPYC).", "rev-vdW-DF2 search for a saddle and its ends in our DFT code, with the learned potential PET-MAD choosing the steps, 2 runs (56 atoms): 227 to 559 s each on 16 vCPUs (AMD EPYC, Intel Xeon).", "rev-vdW-DF2 relaxation of a slab in our DFT code (54 atoms): 18 s on 16 vCPUs (AMD EPYC).", "rev-vdW-DF2 single point on a slab in our DFT code, with a search for lower electronic states, 3 runs (54 to 56 atoms): 10 to 330 s each on 16 vCPUs (AMD EPYC, Intel Xeon).", "r²SCAN+rVV10 single point on a slab in our DFT code, with a search for lower electronic states, 2 runs (54 to 56 atoms): 44 to 227 s each on 16 vCPUs (AMD EPYC, Intel Xeon).", "optB88-vdW single point on a slab in our DFT code, with a search for lower electronic states, 2 runs (54 to 56 atoms): 62 to 75 s each on 16 vCPUs (Intel Xeon).", "RPBE single point on a slab in our DFT code, with a search for lower electronic states, 2 runs (54 to 56 atoms): 28 to 42 s each on 16 vCPUs (AMD EPYC, Intel Xeon).", "searches for saddles and their ends with a learned potential, and not DFT (56 atoms): 15 s on one shared H100.", "rev-vdW-DF2 force constants of an adsorbate by finite differences in our DFT code (56 atoms): 366 s on 16 vCPUs (Intel Xeon)."]}